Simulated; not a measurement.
{"formula": "Hg3SiTe2F6", "space_group": "C2/m", "property": "effective masses", "method": {"name": "r²SCAN+rVV10 without spin–orbit coupling or phonons, as the bare bands' conductivity masses, averaged over each edge's carriers at 300 K", "program": "The DFT code and BoltzTraP2 26.3.1", "known_error": "In our tests against HSE06 with spin–orbit coupling, r²SCAN's mean masses were 8% off for the electrons of 12 semiconductors and 13% off for the holes of nine, which were mostly too light."}, "notes": ["A carrier's mass is the harmonic mean over directions.", "The distance to the next band is the least at one k-point, among the states within 0.1 eV of the edge.", "Spin–orbit coupling on its heavy atoms can change the masses markedly.", "Coordinates of k are in the reciprocal axes of the conventional cell.", "The remaining notes are on the crystal's structure and ground state.", "The gap of a halide in r²SCAN+rVV10 is typically 25 to 35% too narrow, by our tests."], "values": {"electron_mass_mₑ": 0.41, "electron_masses_by_direction_mₑ": {"at 2° from c": 0.29, "along b": 0.32, "at 2° from the normal to the bc plane": 1.4}, "electron_density_of_states_mass_mₑ": 0.76, "effective_density_of_conduction_states_at_300_K_per_cm3": 1.7e+19, "conduction_bottom_at": "near k = (0.03, 0.01, 0.1)", "distance_to_the_next_conduction_band_eV": 0.66, "hole_mass_mₑ": 1.1, "hole_masses_by_direction_mₑ": {"along b": 0.78, "at 9° from the normal to the ab plane": 1.0, "at 9° from a": 1.7}, "hole_density_of_states_mass_mₑ": 1.1, "effective_density_of_valence_states_at_300_K_per_cm3": 2.9e+19, "valence_top_at": "zone-boundary point k = (1, 0, 0)", "distance_to_the_next_valence_band_eV": 0.34}, "structure": {"cell": {"a": 13.143, "b": 7.035, "c": 5.003, "beta": 99.59}, "sites": [["Hg", "2a", 0, 0, 0], ["Hg", "4f", 0.25, 0.25, 0.5], ["Si", "2d", 0, 0.5, 0.5], ["Te", "4i", 0.2041, 0, 0.0985], ["F", "4i", 0.405, 0, 0.6928], ["F", "8j", 0.0643, 0.327, 0.6994]], "relaxed_in": "r²SCAN+rVV10", "starting_structure": "a calculated one from the Alexandria database"}, "ground_state": {"method": "r²SCAN+rVV10", "program": "dft", "energy_above_hull_meV_per_atom": 0, "magnetic_order": "none"}, "run_times": {"this_property": ["r²SCAN+rVV10 single point with band energies, 5 runs (12 atoms, 48 k-points): from 6 s (bands at 72 k-points) to 18 s (bands at 320 k-points) on 16 vCPUs, summing to 57 s.", "r²SCAN+rVV10 single point with band energies (12 atoms, 48 k-points, bands at 1 k-point): 7 s on 4 vCPUs (AMD EPYC).", "BoltzTraP2, band interpolation and Boltzmann transport (12 atoms, 4 bands, 565 irreducible k-points): 6 s on 4 vCPUs (AMD EPYC).", "Together these used 16 vCPU-minutes."]}}